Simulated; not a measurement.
{"formula": "ScGa5Al", "space_group": "P4/mmm", "property": "plasma frequency and Fermi velocity", "method": {"name": "r²SCAN", "program": "The DFT code and BoltzTraP2 26.3.1", "known_error": "In our tests on 28 metals, its plasma frequencies missed the measured ones by 13% in the median and were mostly too high, most of all in the magnets Fe and FeSn, at 1.7 and 2.6 times the measured."}, "notes": ["The sums over the Fermi surface are at 300 K, without spin–orbit coupling. The plasma frequency is Drude's, unscreened. All electrons are taken to have one mean free path λ, which isn't calculated. Correlations that make electrons heavier are left out."], "caution": "Some of these results are doubtful; see the notes after them.", "structure": {"cell": {"a": 4.433, "c": 6.471}, "sites": [["Sc", "1a", 0, 0, 0], ["Ga", "1c", 0.5, 0.5, 0], ["Ga", "4i", 0, 0.5, 0.286], ["Al", "1b", 0, 0, 0.5]], "relaxed_in": "r²SCAN", "starting_structure": "a calculated one from the Alexandria database"}, "values": {"plasma_frequency_eV": 7.02, "rms_fermi_velocity_1e5_m_per_s": 10.0, "resistivity_times_mean_free_path_1e-16_ohm_m2": 10.5, "lowest_plasma_frequency_eV": 6.8, "highest_plasma_frequency_eV": 7.12, "resistivity_times_mean_free_path_along_best_axis_1e-16_ohm_m2": 10.2, "resistivity_times_mean_free_path_along_worst_axis_1e-16_ohm_m2": 11.1}, "ground_state": {"method": "r²SCAN", "program": "dft", "energy_above_hull_meV_per_atom": 99, "magnetic_order": "none"}, "notes_on_the_results": {"notes": ["The plasma frequency is 7.12 eV in the ab plane and 6.80 along c, with a root mean square of 7.02. On their own k-mesh, these sums have 0.34 states per eV and atom at the Fermi level.", "The resistivity times λ is 10.2 × 10⁻¹⁶ Ω m² in the ab plane and 11.1 along c, with a harmonic mean of 10.5.", "A check of the slopes at some points suggests that the interpolation makes the plasma frequency about 6% too low."]}, "run_times": {"this_property": ["r²SCAN single point with band energies, 2 runs (7 atoms, 384 k-points): 11 s (bands at 72 k-points) and 13 s (bands at 165 k-points) on 4 vCPUs (AMD EPYC).", "r²SCAN single point with band energies, 17 runs (7 atoms, 384 k-points): from 7 s (bands at 320 k-points) to 50 s (bands at 2,310 k-points) on 16 vCPUs, summing to 5.9 min.", "BoltzTraP2, band interpolation and Boltzmann transport, 5 runs (7 atoms, 4 bands): from 10 s (72 irreducible k-points) to 50 s (2,520 irreducible k-points) on 4 vCPUs (Intel Xeon), summing to 97 s.", "BoltzTraP2, band interpolation and Boltzmann transport, 2 runs (7 atoms, 4 bands): 3.7 min (6,930 irreducible k-points) and 18 min (13,986 irreducible k-points) on 32 vCPUs.", "Together these used 13 vCPU-hours."]}}